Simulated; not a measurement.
{"formula": "KVCl5", "space_group": "Imm2", "property": "magnetic ground state among collinear orders", "method": {"name": "r²SCAN+U+rVV10 (U = 1 eV on V)", "program": "dft", "known_error": "On oxides and halides with a U in our tests, it told rightly whether a magnet has a net moment or is an antiferromagnet in 158 of 184, missed measured ordered moments by 0.3 μB on average, and gave an order to 10 of 11 that really have none. Its competing phases and elements may have used any of our builds. Put on one zero, their energies agreed within 0.13 meV per atom in nine of ten, but about one magnetic run in fifty ended in another state."}, "notes": ["The moments are spins alone, and a site's is that within a sphere whose radius is about 0.4 of its atom's shortest bond.", "A label such as Cl3 counts that element's sites, in the structure's order.", "In our tests on five chlorides and bromides, the gap in r²SCAN with a U was up to 1.5 eV too narrow.", "A U can give moments to a compound with one d electron that really has none, as it does the metal SrVO₃, and VO₂, whose ions really pair."], "caution": "Some of these results are doubtful; see the notes after them.", "values": {"magnetic_order": "ferromagnetic", "kind_of_order_is_decided_in_this_method": false, "net_moment_μB_per_formula_unit": 1.0, "magnetisation_T": 0.052, "site_moments_μB": {"V": 0.93, "Cl3": -0.04}, "list_of_orders": [{"order": "spins opposed in none of the V–V pairs at 5.69 Å and half at 6.98 Å", "energy_meV_per_magnetic_atom": -0.1}, {"order": "parallel spins", "energy_meV_per_magnetic_atom": 0}, {"order": "spins opposed in all of the V–V pairs at 5.69 Å and half at 6.98 Å", "energy_meV_per_magnetic_atom": 0.2}, {"order": "spins opposed in none of the V–V pairs at 5.69 Å and all at 6.98 Å", "energy_meV_per_magnetic_atom": 0.3}]}, "structure": {"cell": {"a": 7.829, "b": 10.049, "c": 5.694}, "sites": [["K", "2a", 0, 0, 0], ["V", "2b", 0, 0.5, 0.0041], ["Cl", "2b", 0, 0.5, 0.6214], ["Cl", "4c", 0.2056, 0, 0.5098], ["Cl", "4d", 0, 0.2977, 0.1547]], "relaxed_in": "r²SCAN+U+rVV10 (U = 1 eV on V)", "starting_structure": "a calculated one from the Alexandria database"}, "ground_state": {"method": "r²SCAN+U+rVV10", "program": "dft", "energy_above_hull_meV_per_atom": 96}, "notes_on_the_results": {"notes": ["By their coarse meshes of k-points, the list's energies can be several meV off.", "The lowest orders that were compared lie within 1 meV per magnetic atom of each other, so in this method the crystal would order only below about 10 K, if at all, unless other pairs of spins couple more strongly.", "The crystal's relaxation moved far from the starting structure.", "The magnetic order is undecided, since the lowest states are too close to rank with confidence. One of them has opposed spins and no net moment, and the values are for another.", "No state is clearly lower than this one, of those found from nine collinear starts. The list's distances and energies, per V, are from rougher runs with fewer k-points, on the structure relaxed from parallel spins. With the full k-points, and relaxed only where that promised a gain, the best other state lies 0.1 meV per V lower. That is so slight that parallel spins are shown by convention. The gap depends on the order: in r²SCAN+U+rVV10 and on the same k-points, another state, with opposed spins and no net moment, has a gap that is 0.06 eV wider. The list leaves out the state without moments, which lies at +840.", "The electrons with a U may settle in several states, and this is the lowest that a search found in this cell."]}}